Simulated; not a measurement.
{"fragment": "CH3CH2OH", "formula": "C2H6O", "covered_by": "Cl*, 6 in the cell, or 5.9 a nm²", "face": "Ru(0001)", "about": "Part of a network of reactions for the thermal atomic layer deposition of Ru on itself. The slab was cut from the crystal at rev-vdW-DF2's lattice (a = 2.711, c = 4.276 Å), and is 6.4 Å thick, with its lowest 50% of atoms held. In rev-vdW-DF2's tests of this slab with Cl, CO and an adatom, a finer k-mesh than the energies' moved an energy of adsorption by up to 0.01 eV (0.5%), a wider cell (where the site was the same) by 0.01 eV (0.6%), and more held layers by 0.07 eV (3.3%), where the percentages are of those energies' mean size.", "method": "Plane-wave PAW DFT in our DFT code. rev-vdW-DF2 made the structures and vibrations, from starts that learned potentials proposed, and r²SCAN+rVV10, optB88-vdW and RPBE are single points on those structures. optB88-vdW is close kin to rev-vdW-DF2, so their agreement shows little. RPBE has no dispersion, so it binds large fragments too weakly, to the slab and to each other. A star marks what is adsorbed. Energies are electronic, with no zero-point energy unless they say so. PET-MAD ran with D3 dispersion. The slab is Ru64, with its lowest 32 atoms held, in a cell of 1.02 nm² by 25 Å, with a dipole correction. Its k-mesh is 2×2 shifted for structures and 3×3 shifted for energies, which are extrapolated from a Gaussian smearing of 0.2 eV. Each energy had a search for lower electronic states. rev-vdW-DF2's also tested for a magnet, and the other methods have spin only where it found one. In a bond or a structure the slab's atoms are marked (s) and the layer's (l), and z is from the slab's highest atom under the layer alone. Atoms count as bonded within 1.22 times the sum of their covalent radii plus 0.1 Å, and hollows of different stacking aren't told apart. Wavenumbers are with the slab held still, so by the reduced mass the stretch of a bond to one of its atoms is too low, by up to about half where that atom is much the lighter. The layer is held still too, so the stretch of a heavy atom's bond to one of its light atoms can be several times too low. The layer's copies are spectators, and whatever the equation names is added to them. Every structure has that same count, which stay whole on the slab but are arranged anew, and its energy is taken against the layer alone, as its own search arranged it, which needn't be the lowest way. What is added can squeeze the spectators into the rest of a small cell, which can cost more than on a wide face at this coverage. Only a metal atom that is added, bare or in a complex, may bond to spectators, and not if one of its ligands is their like. Any other bond to one counts as another species, and so as another step. Whether such a layer would form, or last at a process's temperature, isn't tested here.", "the_layer_alone_in_rev-vdW-DF2": {"copies_by_their_bonds": {"Cl to 3 Ru": 4, "Cl to 2 Ru": 2}}, "known_errors": ["Against 9 binding energies of H, O and small molecules on Ru, Rh and Ir, derived from measurements, the mean absolute error was 0.33 eV (29% of the mean size) in rev-vdW-DF2, 0.49 (43%) in r²SCAN+rVV10, 0.33 (29%) in optB88-vdW and 0.29 (25%) in RPBE. In rev-vdW-DF2, all of them were too strong. RPBE's error is mostly that of NH₃ and two alkanes, which it binds too weakly or not at all. In rev-vdW-DF2, 7 differences between them of over 0.2 eV (0.61 on average) were 25% off, and 100% had the right sign. So rev-vdW-DF2 missed our pass mark (0.2 eV and 25%, with differences under 50% off and 85% right in sign). Trends between faces are barely tested. No measured case had a halogen, a precursor or a large ligand, or was on Mo or a compound.", "That check is of clean faces. Among spectators only two values were checked, water's binding among O on Ru and CO's barrier to burning among O on Rh (with 0.44 of a layer, against the measured 0.5), and the mean absolute error was 0.18 eV (20% of the mean size) in rev-vdW-DF2, 0.33 (37%) in r²SCAN+rVV10, 0.18 (21%) in optB88-vdW and 0.27 (30%) in RPBE. These are too few for a pass.", "A lower arrangement may exist. A fragment that is no step's reactant has seldom had such a start.", "Of 161 random states and tops on covered faces, a search twice as long from another seed found one lower by over 0.1 eV for 29 (18%), by 1.12 eV at most, and only a higher one for 25. It found one for 1 of the 2 that had none.", "In 14 random cases with no spin in the narrower cells, VASP's r²SCAN+rVV10 gave the saddles' heights over their two ends within 0.008 eV of this program's on average (1.0% of their mean size), and 0.04 eV at worst."], "search": "The learned potential PET-MAD relaxed 72 starts, and then 32 changes to the lowest. Another learned potential relaxed the lowest again. DFT relaxed 4 of the proposed structures.", "reaction": "CH3CH2OH(g) → CH3CH2OH*", "its_energy_eV": {"covered": {"rev-vdW-DF2": -0.98, "r²SCAN+rVV10": -1.16, "optB88-vdW": -1.12, "RPBE": -0.18, "range": "0.98 eV, 114% of their mean size (0.18 eV without RPBE)", "signs": "agree"}, "clean": {"rev-vdW-DF2": -0.83, "r²SCAN+rVV10": -1.02, "optB88-vdW": -0.88, "RPBE": -0.03}}, "rise_from_the_clean_face_eV": {"rev-vdW-DF2": -0.14, "r²SCAN+rVV10": -0.14, "optB88-vdW": -0.24, "RPBE": -0.16, "range": "0.10 eV, 59% of their mean size (0.10 eV without RPBE)", "signs": "agree"}, "in_rev-vdW-DF2": {"bonded": "O to 1 Ru", "bonded_on_the_clean_face": "O to 1 Ru", "bonds_to_the_slab_Å": {"O8–Ru(s)": [2.19]}, "own_bonds_Å": {"C1–H2": 1.1, "C1–H3": 1.1, "C1–H4": 1.1, "C1–C5": 1.51, "C5–H6": 1.1, "C5–H7": 1.1, "C5–O8": 1.46, "O8–H9": 0.98}, "bader_charge_e": 0.07, "bader_charges_e": {"C1": 0.03, "H2": 0.02, "H3": 0.02, "H4": 0.0, "C5": 0.44, "H6": 0.04, "H7": 0.03, "O8": -1.07, "H9": 0.57}, "work_function_eV": {"the_layer_alone": 5.26, "with_it": 4.62}, "wavenumbers_cm-1": "40 51 97 113 156 204 268 464 505 792 853 995 1061 1100 1240 1316 1355 1367 1436 1439 1456 2942 2952 3004 3023 3035 3439", "to_the_nearest_spectators_Å": ["H9–Cl(l) 2.33", "H7–Cl(l) 2.86", "H6–Cl(l) 2.87"], "structure_Å": "C1 0.00 0.00 4.56; H2 -0.25 0.68 5.39; H3 1.09 -0.01 4.43; H4 -0.33 -1.01 4.85; C5 -0.69 0.47 3.30; H6 -0.35 1.46 2.99; H7 -1.79 0.50 3.41; O8 -0.35 -0.42 2.19; H9 -0.63 -1.34 2.41; Ru(s) -0.51 -0.10 0.03; Cl(l) -1.25 -3.56 2.10; Cl(l) -3.26 2.54 2.04; Cl(l) 0.78 3.89 1.94"}, "run_times": ["a search for a fragment's layers with the learned potential PET-MAD (77 atoms): 969 s on 16 vCPUs (AMD EPYC).", "anneals by molecular dynamics, and relaxations with a learned potential, and not DFT (70 atoms): 92 s on one shared H100.", "relaxations with a learned potential, and not DFT, 2 runs (70 to 79 atoms): 1 to 2 s each on one shared H100.", "rev-vdW-DF2 relaxation of a slab in our DFT code, 8 runs (70 to 79 atoms): 33 to 237 s each on 16 vCPUs (AMD EPYC, Intel Xeon).", "rev-vdW-DF2 single point on a slab in our DFT code, with a search for lower electronic states, 4 runs (70 to 79 atoms): 27 to 384 s each on 16 vCPUs (AMD EPYC, Intel Xeon).", "a search for a fragment's poses with the learned potential PET-MAD (73 atoms): 153 s on 16 vCPUs (AMD EPYC).", "a search for a fragment's poses among spectators with the learned potential PET-MAD (79 atoms): 726 s on 16 vCPUs (Intel Xeon).", "r²SCAN+rVV10 single point on a slab in our DFT code, with a search for lower electronic states, 2 runs (70 to 79 atoms): 141 to 172 s each on 16 vCPUs (AMD EPYC).", "optB88-vdW single point on a slab in our DFT code, with a search for lower electronic states, 2 runs (70 to 79 atoms): 41 to 192 s each on 16 vCPUs (AMD EPYC, Intel Xeon).", "RPBE single point on a slab in our DFT code, with a search for lower electronic states, 2 runs (70 to 79 atoms): 38 to 66 s each on 16 vCPUs (AMD EPYC).", "rev-vdW-DF2 force constants of an adsorbate by finite differences in our DFT code, 2 runs (79 atoms): 541 to 1,428 s each on 16 vCPUs (AMD EPYC, Intel Xeon)."]}